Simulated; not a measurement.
{"step": "C2H2* → CHC* + H*", "face": "Co(0001)", "about": "Part of a network of reactions for the thermal atomic layer deposition of Co on itself. The slab was cut from the crystal at rev-vdW-DF2's lattice (a = 2.478, c = 4.003 Å), and is 6.0 Å thick, with its lowest 50% of atoms held. It's a magnet in rev-vdW-DF2, with up to 1.7 μB on an atom, and the learned potentials that proposed its structures take no spin. In rev-vdW-DF2's tests of this slab with Cl, CO and an adatom, a finer k-mesh than the energies' moved an energy of adsorption by up to 0.02 eV (1.2%), a wider cell (where the site was the same) by 0.01 eV (0.7%), and more held layers by 0.02 eV (0.9%), where the percentages are of those energies' mean size. r²SCAN+rVV10 makes the clean slab a stronger magnet than rev-vdW-DF2 does (1.80 μB an atom against 1.67), and can stand apart on it: counted from CH₄ and H₂, it puts a C atom 0.67 eV higher, against at most 0.13 on the pure metals without spin.", "method": "Plane-wave PAW DFT in our DFT code. rev-vdW-DF2 made the structures and vibrations, from starts that learned potentials proposed, and r²SCAN+rVV10, optB88-vdW and RPBE are single points on those structures. optB88-vdW is close kin to rev-vdW-DF2, so their agreement shows little, and RPBE has no dispersion, so it binds large fragments too weakly. A star marks what is adsorbed. Each fragment is alone in its cell on a clean face, where a film that grows is crowded and rough. Energies are electronic, with no zero-point energy unless they say so. The slab is Co64, with its lowest 32 atoms held, in a cell of 0.85 nm² by 22.5 Å, with a dipole correction. Its k-mesh is 2×2 shifted for structures and 3×3 shifted for energies, which are extrapolated from a Gaussian smearing of 0.2 eV. Each energy had a search for lower electronic states. rev-vdW-DF2's also tested for a magnet, and the other methods have spin only where it found one. Wavenumbers are with the slab held still, so by the reduced mass the stretch of a bond to one of its atoms is too low, by up to about half where that atom is much the lighter. Reactants and products are each at their lowest found, and apart, from runs that aren't among those timed here. Free molecules and solids were relaxed in rev-vdW-DF2 too, in cells and meshes of their own, and each method has one cutoff for them and the slab. Atoms count as bonded within 1.22 times the sum of their covalent radii plus 0.1 Å, and hollows of different stacking aren't told apart.", "search": "The learned potential PET-MAD began 18 scans and 40 guesses with the bonds half made, and refined the lowest, which it also tried at 24 other places. Another learned potential climbed from 32 copies of the lowest tops. DFT tried 2 of the lowest paths, and a lower one may exist. Moves between sites and conformers are taken to be faster than the step. One calculator jumped between all these structures, which is the likely cause of any warning on its trajectory's energy.", "known_errors": ["Against 15 barriers of small molecules on Ru, Rh, Ir and NiAl, derived from measurements (three are those of functionals that match molecular beams, one of them RPBE), the mean absolute error was 0.41 eV (46% of the mean size) in rev-vdW-DF2, 0.50 (55%) in r²SCAN+rVV10, 0.35 (39%) in optB88-vdW and 0.16 (18%) in RPBE. On average rev-vdW-DF2 put the 7 from the gas 0.56 eV (77%) too low, the 5 splittings on the surface 0.29 eV (31%) too low and the 3 recombinations 0.28 eV (22%) too high. In rev-vdW-DF2, 29 differences between them of over 0.2 eV (0.87 on average) were 58% off, and 86% had the right sign. So rev-vdW-DF2 missed our pass mark (0.2 eV and 25%, with differences under 50% off and 85% right in sign). RPBE met it. Trends between faces are barely tested. No measured case had a halogen, a precursor or a large ligand, or was on Mo or a silicide.", "A random 162 steps were searched again on PET-MAD alone, about three times as hard and from another seed. In rev-vdW-DF2 its top was over 0.1 eV lower (about 14% of a typical barrier) in 24, and that much higher in 11. Only 10 of the lower ones were converged saddles that lead to the products, and those were at most 0.5 eV lower.", "As a test of the program alone, VASP made r²SCAN+rVV10 single points on the same structures for 1099 steps of smaller fragments without spin. Its barriers differed from our DFT code's by a mean 0.004 eV (0.6% of their mean size), and by at most 0.03."], "outcome": "The top is a saddle that was converged on DFT's forces, with a negative curvature along its mode. DFT relaxations from its two sides gave the structures before and after it. Those could stop at 0.05 eV/Å, so either may be a shelf and no true minimum.", "top_above_the_reactants_eV": {"rev-vdW-DF2": 0.93, "r²SCAN+rVV10": 1.16, "optB88-vdW": 0.98, "RPBE": 1.07, "range": "0.23 eV, 22% of their mean size (0.23 eV without RPBE)"}, "top_above_the_free_molecule_eV": {"rev-vdW-DF2": -2.0, "r²SCAN+rVV10": -1.95, "optB88-vdW": -1.78, "RPBE": -1.01, "range": "0.99 eV, 59% of their mean size (0.22 eV without RPBE)", "signs": "agree"}, "reaction_energy_eV": {"rev-vdW-DF2": 0.25, "r²SCAN+rVV10": 0.32, "optB88-vdW": 0.28, "RPBE": 0.34, "range": "0.09 eV, 30% of their mean size (0.07 eV without RPBE)", "signs": "agree"}, "rates": {"about": "By transition-state theory, at kT/h over the highest in free energy of the top and the two sides, with no tunnelling, diffusion or count of equivalent paths. Where two fragments meet, a constant is per site, and is to be multiplied by both coverages. The adsorbate's atoms vibrate harmonically on a rigid slab, with imaginary modes and those under 50 cm⁻¹ raised to that, which understates the entropy of what is loosely bound.", "°C": [200, 300, 400], "forward": {"rev-vdW-DF2_zero_point_change_to_the_top_eV": -0.15, "rev-vdW-DF2_prefactor_over_the_top_at_300_°C_per_s": "1.7e+13", "log10_rate_constant_per_s": {"rev-vdW-DF2": [4.7, 6.3, 7.4], "r²SCAN+rVV10": [2.3, 4.3, 5.7], "optB88-vdW": [4.3, 5.9, 7.1], "RPBE": [3.3, 5.2, 6.4], "range": [2.4, 2.0, 1.7], "range_without_RPBE": [2.4, 2.0, 1.7]}}, "backward": {"rev-vdW-DF2_zero_point_change_to_the_top_eV": -0.04, "rev-vdW-DF2_prefactor_over_the_top_at_300_°C_per_s": "1.9e+13", "log10_rate_constant_per_s": {"rev-vdW-DF2": [6.4, 7.6, 8.5], "r²SCAN+rVV10": [4.6, 6.2, 7.3], "optB88-vdW": [6.2, 7.5, 8.4], "RPBE": [5.9, 7.2, 8.2], "range": [1.8, 1.4, 1.2], "range_without_RPBE": [1.8, 1.4, 1.2]}}, "from_the_gas": {"about": "Of an ideal gas that is trapped at every collision, and then either leaves or takes this step, on 15 sites a nm².", "collisions_per_site_and_s_at_10_Pa": [16000.0, 14000.0, 13000.0], "log10_chance_per_collision": {"rev-vdW-DF2": [0.0, 0.0, 0.0], "r²SCAN+rVV10": [0.0, 0.0, 0.0], "optB88-vdW": [0.0, 0.0, 0.0], "RPBE": [0.0, 0.0, 0.0], "range": [0.0, 0.0, 0.0], "range_without_RPBE": [0.0, 0.0, 0.0]}}}, "in_rev-vdW-DF2": {"apart": {"C2H2*": "C to 3 Co (×2)", "CHC*": "C to 3 Co (×2)", "H*": "H to 3 Co"}, "along_the_path": {"before": {"eV_against_the_top_on_the_structures_mesh": -0.9, "parting_C1–H2_Å": 1.1, "bonded": "C to 3 Co (×2)"}, "top": {"eV_against_the_top_on_the_structures_mesh": 0.0, "parting_C1–H2_Å": 1.68, "bonded": "C to 3 Co (×2); H to 1 Co"}, "after": {"eV_against_the_top_on_the_structures_mesh": -0.69, "parting_C1–H2_Å": 2.95, "bonded": "C to 3 Co (×2); H to 3 Co"}}, "at_the_top": {"bonds_to_the_slab_Å": {"C1–Co(s)": [1.78, 1.91, 1.91], "H2–Co(s)": [1.53], "C3–Co(s)": [2.08, 2.09, 2.09]}, "own_bonds_Å": {"C1–C3": 1.37, "C3–H4": 1.09}, "bader_charge_e": -0.79, "bader_charges_e": {"C1": -0.5, "H2": -0.04, "C3": -0.36, "H4": 0.1}, "work_function_eV": {"clean": 5.21, "with_it": 4.83}, "d_band_centre_of_the_bonded_atoms_when_clean_eV": -1.39, "moment_of_the_cell_μB": {"clean": 106.89, "with_it": 104.5}, "largest_move_of_a_slab_atom_Å": 0.14, "wavenumbers_cm-1": "819i 199 251 325 407 448 531 699 889 1346 1799 3047", "structure_Å": "C1 0.00 0.00 1.13; H2 1.38 -0.80 1.65; C3 -1.14 0.66 1.52; H4 -1.52 0.87 2.52; Co(s) -1.34 -0.77 0.01; Co(s) 1.27 -0.73 0.13; Co(s) 0.00 1.55 0.01; Co(s) -2.46 1.42 0.10"}}, "notes": ["No barrier was sought between the gas and its adsorbed state."], "run_times": ["a search for a fragment's poses with the learned potential PET-MAD (68 atoms): 91 s on 16 vCPUs (Intel Xeon).", "a search for a step's saddles with the learned potential PET-MAD (68 atoms): 407 s on 16 vCPUs (Intel Xeon).", "rev-vdW-DF2 search for a saddle and its ends in our DFT code, with the learned potential PET-MAD choosing the steps (68 atoms): 884 s on 16 vCPUs (AMD EPYC).", "rev-vdW-DF2 relaxation of a slab in our DFT code (64 atoms): 82 s on 16 vCPUs (Intel Xeon).", "rev-vdW-DF2 single point on a slab in our DFT code, with a search for lower electronic states, 3 runs (64 to 68 atoms): 138 to 315 s each on 16 vCPUs (Intel Xeon).", "r²SCAN+rVV10 single point on a slab in our DFT code, with a search for lower electronic states, 2 runs (64 to 68 atoms): 241 to 295 s each on 16 vCPUs (AMD EPYC).", "optB88-vdW single point on a slab in our DFT code, with a search for lower electronic states, 2 runs (64 to 68 atoms): 210 to 277 s each on 16 vCPUs (AMD EPYC, Intel Xeon).", "RPBE single point on a slab in our DFT code, with a search for lower electronic states, 2 runs (64 to 68 atoms): 124 to 354 s each on 16 vCPUs (AMD EPYC, Intel Xeon).", "searches for saddles and their ends with a learned potential, and not DFT (68 atoms): 6 s on one shared H100.", "rev-vdW-DF2 force constants of an adsorbate by finite differences in our DFT code (68 atoms): 545 s on 16 vCPUs (AMD EPYC)."]}